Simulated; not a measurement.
{"formula": "Ca12Al14O33", "space_group": "I-4", "property": "an insulator's quasiparticle gap, as photoemission measures it", "method": {"name": "G₀W₀, starting from the crystal as relaxed in r²SCAN", "program": "dft", "settings": {"start": "HSE06"}, "as_run": ["G₀W₀ from HSE06, by the DFT code, on the structure that r²SCAN relaxed in the DFT code, with the screening's full dependence on frequency and without spin–orbit coupling or phonons."], "by_quantity": ["band gap, least direct gap: G₀W₀ from HSE06"], "in_general": "One step of many-body perturbation theory corrects a starting functional's band edges for screened exchange and correlation. Excitons, phonons and spin–orbit coupling, which usually lower absorption edges, are left out. Started from r²SCAN it averaged 0.1 eV above 24 simple solids' measured gaps, and started from HSE06 0.3, scattering by 0.2. From r²SCAN, shallow filled d levels left gaps too narrow, by 1.4 eV in CuCl and 0.5 in ZnO, probably partly because our basis is incomplete. The DFT code calculates the quasiparticle levels. Our own scripts extrapolate them in plane waves and k-points, interpolate the corrections onto the crystal's denser bands, and for heavy atoms may estimate spin–orbit coupling from its effect in r²SCAN.", "caveats": ["The real crystal has an extra oxide ion in a sixth of its cages, at random. This is an ordered model of it."]}, "notes": ["G₀W₀ from HSE06, by the DFT code, on the structure that r²SCAN relaxed in the DFT code, with the screening's full dependence on frequency and without spin–orbit coupling or phonons."], "caution": "Some of these results are doubtful; see the notes after them.", "structure": {"cell": {"a": 12.002, "c": 11.903}, "sites": [["Ca", "4e", 0, 0, 0.3213], ["Ca", "4f", 0, 0.5, 0.5144], ["Ca", "8g", 0.1113, 0.2468, 0.1227], ["Ca", "8g", 0.1352, 0.7543, 0.6232], ["Al", "2a", 0, 0, 0], ["Al", "2c", 0, 0.5, 0.25], ["Al", "8g", 0.0165, 0.7692, 0.8567], ["Al", "8g", 0.0181, 0.7304, 0.3925], ["Al", "8g", 0.1259, 0.2504, 0.6256], ["O", "2b", 0, 0, 0.5], ["O", "8g", 0.0353, 0.192, 0.7232], ["O", "8g", 0.0373, 0.308, 0.5249], ["O", "8g", 0.058, 0.5972, 0.3411], ["O", "8g", 0.0594, 0.8932, 0.9207], ["O", "8g", 0.0675, 0.3181, 0.9364], ["O", "8g", 0.0691, 0.1938, 0.3068], ["O", "8g", 0.1473, 0.7114, 0.816], ["O", "8g", 0.1534, 0.7797, 0.4273]], "relaxed_in": "r²SCAN", "starting_structure": "a calculated one from the Alexandria database"}, "values": {"band_gap_by_G₀W₀_from_HSE06_in_eV": 4.44, "least_direct_gap_by_G₀W₀_from_HSE06_in_eV": 4.44, "excess_of_the_least_direct_gap_over_the_band_gap_by_G₀W₀_from_HSE06_in_eV": 0}, "notes_on_the_results": {"notes": ["Band gap by G₀W₀: 4.44 eV, direct, at Γ. Other k-points, in another valley or along a flat band, lie so near an edge in energy that whether the gap is direct is too close to tell. Taken at face value, the valence band is about as high at the zone-boundary point k = (0.5, 0, 0.5) as at Γ. Here k is in the reciprocal axes of the conventional cell.", "In HSE06, G₀W₀'s two edge states lie 3.17 eV apart. With bare exact exchange in place of HSE06's exchange and correlation they would lie 10.4 eV apart, so screening takes back 6.0 eV. The quasiparticles' weights Z are 0.77 at the top and 0.88 at the bottom.", "Convergence: 8 k-points, with the screening and the empty bands cut off at 100 eV, give an unconverged 3.95 eV. Extrapolating the mesh, from 4 and 8 points, changes that by −0.01 eV. Extrapolating the basis, by runs with harder PAW files and cutoffs of up to 260 eV on a coarser mesh, and by a remainder that is fitted to higher cutoffs in small cells, changes it by +0.50 eV. The numerical error is about ±0.08 eV, mostly from the basis."], "on_the_method": {"caveats": ["The numerical error is about ±0.08 eV, mostly from the basis."], "uncertainty_of_the_calculation": {"band gap": "0.08 eV"}}}, "run_times": {"this_calculation": ["G₀W₀@HSE06 quasiparticle energies with their ground state, 2 runs (59 atoms): 98 s (1 k-point, 2,330 bands, 105 eV screening cutoff) and 8.0 min (4 k-points, 2,127 bands, 100 eV screening cutoff) on 16 vCPUs (Intel Xeon).", "G₀W₀@HSE06 quasiparticle energies with their ground state, 3 runs (59 atoms): from 2.2 min (2×2×2 k-mesh, 2,127 bands, 100 eV screening cutoff) to 5.9 min (1 k-point, 8,397 bands, 260 eV screening cutoff) on 60 vCPUs, summing to 12 min.", "G₀W₀@HSE06 quasiparticle energies with their ground state (59 atoms, 1 k-point, 2,127 bands, 100 eV screening cutoff): 5.0 min on 4 vCPUs (Intel Xeon).", "Together these used 15 vCPU-hours."]}}